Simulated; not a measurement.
{"series": "Permittivity and gap: perovskite SrTiO₃ with 1 M for Ti in 4 formula units, as a (111) film at −2% biaxial strain", "what_changes": "M", "about": "These values are gathered from the members' own records, and the series may have further members that aren't given here. A pair of members is compared in the methods that have both. The methods disagree on it if two put it in opposite orders, each by more than any stated margin, and it's otherwise too close to tell if one is within that margin. Signs are counted likewise. A percentage is null where the mean size is within the margin. Agreement between methods doesn't show that they're right.", "quantities": [{"quantity": "1000 over the static permittivity normal to the film", "methods_and_checks": ["DFT in VASP at 0 K, in small ordered cells, from structures that the learned potential PET-MAD proposed. Each functional has its own relaxations. A ferroelectric cell's permittivity is that of one frozen domain. So a dopant or strain that makes it more polar can lower it here, and yet raise it at room temperature, by bringing the Curie point nearer. No such permittivity has a check against measurements. Of the checks against measurements that bear on such cells, r²SCAN+rVV10 passed 2 and missed 4, as the members' records say. It missed the check of changes with doping and alloying. A doped cell is one arrangement in one shape of cell, either of which can decide the sign of a change. Undoped SrTiO₃ is slightly ferroelectric here in r²SCAN+rVV10 and PBEsol, but not in the LDA, so a change that undoes this can raise its permittivity. The real crystal isn't polar even when cold, because of its ions' quantum motion, which is left out here."], "members": [{"member": "Hf", "note": "By formal charges, its ions' shifts give a polarisation in µC/cm² of 6.2 in r²SCAN+rVV10, 7.5 in PBEsol and 5 in the LDA. Its own record lists a doubt.", "r²SCAN+rVV10": 3.9, "PBEsol": 2.5, "LDA": 5.8}, {"member": "Zr", "note": "By formal charges, its ions' shifts give a polarisation in µC/cm² of 7.5 in r²SCAN+rVV10, 8.6 in PBEsol and 6.1 in the LDA. Its own record lists a doubt.", "r²SCAN+rVV10": 4.2, "PBEsol": 3.5, "LDA": 5.0}], "agreement": {"margin": 0.3, "all methods": {"on_each_member's_sign": {"agree": 2, "disagree": 0}, "on_each_pair's_order": {"agree": 0, "disagree": 1}}, "PBEsol against r²SCAN+rVV10": {"on_each_member's_sign": {"agree": 2, "disagree": 0}, "on_each_pair's_order": {"agree": 0, "disagree": 0, "too_close_to_tell": 1}, "mean_difference": -1.05, "mean_absolute_difference_as_percent_of_the_mean_size": 25.9, "mean_absolute_difference_in_changes_between_members_as_percent_of_their_mean_size": 233.3}, "LDA against r²SCAN+rVV10": {"on_each_member's_sign": {"agree": 2, "disagree": 0}, "on_each_pair's_order": {"agree": 0, "disagree": 0, "too_close_to_tell": 1}, "mean_difference": 1.35, "mean_absolute_difference_as_percent_of_the_mean_size": 33.3, "mean_absolute_difference_in_changes_between_members_as_percent_of_their_mean_size": 366.7}}}, {"quantity": "1000 over the mean static permittivity", "methods_and_checks": ["DFT in VASP at 0 K, in small ordered cells, from structures that the learned potential PET-MAD proposed. Each functional has its own relaxations. A ferroelectric cell's permittivity is that of one frozen domain. So a dopant or strain that makes it more polar can lower it here, and yet raise it at room temperature, by bringing the Curie point nearer. No such permittivity has a check against measurements. Of the checks against measurements that bear on such cells, r²SCAN+rVV10 passed 2 and missed 4, as the members' records say. It missed the check of changes with doping and alloying. A doped cell is one arrangement in one shape of cell, either of which can decide the sign of a change. Undoped SrTiO₃ is slightly ferroelectric here in r²SCAN+rVV10 and PBEsol, but not in the LDA, so a change that undoes this can raise its permittivity. The real crystal isn't polar even when cold, because of its ions' quantum motion, which is left out here."], "members": [{"member": "Hf", "note": "By formal charges, its ions' shifts give a polarisation in µC/cm² of 6.2 in r²SCAN+rVV10, 7.5 in PBEsol and 5 in the LDA. Its own record lists a doubt.", "r²SCAN+rVV10": 5.3, "PBEsol": 3.5, "LDA": 6.8}, {"member": "Zr", "note": "By formal charges, its ions' shifts give a polarisation in µC/cm² of 7.5 in r²SCAN+rVV10, 8.6 in PBEsol and 6.1 in the LDA. Its own record lists a doubt.", "r²SCAN+rVV10": 5.3, "PBEsol": 4.2, "LDA": 6.1}], "agreement": {"margin": 0.3, "all methods": {"on_each_member's_sign": {"agree": 2, "disagree": 0}, "on_each_pair's_order": {"agree": 0, "disagree": 1}}, "PBEsol against r²SCAN+rVV10": {"on_each_member's_sign": {"agree": 2, "disagree": 0}, "on_each_pair's_order": {"agree": 0, "disagree": 0, "too_close_to_tell": 1}, "mean_difference": -1.45, "mean_absolute_difference_as_percent_of_the_mean_size": 27.4, "mean_absolute_difference_in_changes_between_members_as_percent_of_their_mean_size": null}, "LDA against r²SCAN+rVV10": {"on_each_member's_sign": {"agree": 2, "disagree": 0}, "on_each_pair's_order": {"agree": 0, "disagree": 0, "too_close_to_tell": 1}, "mean_difference": 1.15, "mean_absolute_difference_as_percent_of_the_mean_size": 21.7, "mean_absolute_difference_in_changes_between_members_as_percent_of_their_mean_size": null}}}, {"quantity": "the permittivity between fields of ±1 MV/cm normal to the film", "methods_and_checks": ["DFT in VASP at 0 K, in small ordered cells, from structures that the learned potential PET-MAD proposed. Each functional has its own relaxations. Of the checks against measurements that bear on such cells, r²SCAN+rVV10 passed none and missed 1, as the members' records say. A doped cell is one arrangement in one shape of cell, either of which can decide the sign of a change."], "members": [{"member": "Hf", "note": "The field switches it in every functional. Its own record lists a doubt.", "r²SCAN+rVV10": 191.0, "PBEsol": 153.0, "LDA": 161.0}, {"member": "Zr", "note": "The field switches it in every functional. Its own record lists a doubt.", "r²SCAN+rVV10": 207.0, "PBEsol": 157.0, "LDA": 174.0}], "agreement": {"margin": 4.7, "all methods": {"on_each_member's_sign": {"agree": 2, "disagree": 0}, "on_each_pair's_order": {"agree": 0, "disagree": 0, "too_close_to_tell": 1}}, "PBEsol against r²SCAN+rVV10": {"on_each_member's_sign": {"agree": 2, "disagree": 0}, "on_each_pair's_order": {"agree": 0, "disagree": 0, "too_close_to_tell": 1}, "mean_difference": -44.0, "mean_absolute_difference_as_percent_of_the_mean_size": 22.1, "mean_absolute_difference_in_changes_between_members_as_percent_of_their_mean_size": 75.0}, "LDA against r²SCAN+rVV10": {"on_each_member's_sign": {"agree": 2, "disagree": 0}, "on_each_pair's_order": {"agree": 1, "disagree": 0}, "mean_difference": -31.5, "mean_absolute_difference_as_percent_of_the_mean_size": 15.8, "mean_absolute_difference_in_changes_between_members_as_percent_of_their_mean_size": 18.8}}}, {"quantity": "the gap, in eV", "methods_and_checks": ["DFT in VASP at 0 K, in small ordered cells, from structures that the learned potential PET-MAD proposed. Each functional has its own relaxations, but for the hybrids and any G₀W₀, which are on the r²SCAN+rVV10 structures. Of the checks against measurements that bear on such cells, HSE06 passed 1 and missed none, as the members' records say. A doped cell is one arrangement in one shape of cell, either of which can decide the sign of a change."], "members": [{"member": "Hf", "note": "Its own record lists a doubt.", "r²SCAN+rVV10": 2.5, "PBEsol": 2.12, "LDA": 2.1, "HSE06": 3.63, "dielectric-dependent hybrid": 3.7}, {"member": "Zr", "note": "Its own record lists a doubt.", "r²SCAN+rVV10": 2.52, "PBEsol": 2.15, "LDA": 2.1, "HSE06": 3.65, "dielectric-dependent hybrid": 3.71}], "agreement": {"margin": 0.02, "all methods": {"on_each_member's_sign": {"agree": 2, "disagree": 0}, "on_each_pair's_order": {"agree": 0, "disagree": 0, "too_close_to_tell": 1}}, "PBEsol against r²SCAN+rVV10": {"on_each_member's_sign": {"agree": 2, "disagree": 0}, "on_each_pair's_order": {"agree": 0, "disagree": 0, "too_close_to_tell": 1}, "mean_difference": -0.375, "mean_absolute_difference_as_percent_of_the_mean_size": 14.9, "mean_absolute_difference_in_changes_between_members_as_percent_of_their_mean_size": 50.0}, "LDA against r²SCAN+rVV10": {"on_each_member's_sign": {"agree": 2, "disagree": 0}, "on_each_pair's_order": {"agree": 0, "disagree": 0, "too_close_to_tell": 1}, "mean_difference": -0.41, "mean_absolute_difference_as_percent_of_the_mean_size": 16.3, "mean_absolute_difference_in_changes_between_members_as_percent_of_their_mean_size": 100.0}, "HSE06 against r²SCAN+rVV10": {"on_each_member's_sign": {"agree": 2, "disagree": 0}, "on_each_pair's_order": {"agree": 0, "disagree": 0, "too_close_to_tell": 1}, "mean_difference": 1.13, "mean_absolute_difference_as_percent_of_the_mean_size": 45.0, "mean_absolute_difference_in_changes_between_members_as_percent_of_their_mean_size": 0.0}, "dielectric-dependent hybrid against r²SCAN+rVV10": {"on_each_member's_sign": {"agree": 2, "disagree": 0}, "on_each_pair's_order": {"agree": 0, "disagree": 0, "too_close_to_tell": 1}, "mean_difference": 1.2, "mean_absolute_difference_as_percent_of_the_mean_size": 47.6, "mean_absolute_difference_in_changes_between_members_as_percent_of_their_mean_size": 50.0}}}]}